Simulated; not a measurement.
{"formula": "Sr2Pt3Sn", "space_group": "R-3m", "property": "Bader charges", "method": {"name": "r²SCAN, with Bader's analysis of the density", "program": "our DFT code", "known_error": "In our tests on over 100 crystals, our DFT code's and VASP's mean charges of an element differed by 0.01 e in the median, and by about 0.3 e at most, in perchlorates, where our DFT code's match a calculation with all the electrons."}, "notes": ["A Bader charge is not an oxidation state: in a salt it's usually smaller, and in an alloy it also counts how the atoms share the space.", "Our own script averages the atoms' charges, and gives any maximum of the density on a bond between two like atoms of a non-metal or metalloid to those atoms.", "Electrons between the atoms, as in an electride, count as an atom's unless the density has a maximum there.", "The values leave out spin–orbit coupling."], "structure": {"cell": {"a": 5.804, "c": 13.217}, "sites": [["Sr", "6c", 0, 0, 0.3769], ["Pt", "9d", 0.5, 0, 0.5], ["Sn", "3a", 0, 0, 0]], "relaxed_in": "r²SCAN", "starting_structure": "a calculated one from the Alexandria database"}, "values": {"mean_charges_e": {"Sr": 1.35, "Pt": -1.0, "Sn": 0.28}, "mean_basin_volumes_Å3": {"Sr": 17.4, "Pt": 24.4, "Sn": 20.6}}, "ground_state": {"method": "r²SCAN", "program": "our DFT code", "energy_above_hull_meV_per_atom": 55, "magnetic_order": "none"}, "run_times": {"this_property": ["Our DFT code, r²SCAN single point with Bader charges (6 atoms, 9×9×9 k-mesh): 17 s on 4 vCPUs (AMD EPYC)."]}}